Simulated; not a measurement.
{"formula": "KSr2BiF8", "space_group": "I4/mmm", "property": "relaxed structure and formation energy", "method": {"name": "r²SCAN", "program": "dft", "known_error": "On oxides and halides in our tests, it missed measured formation enthalpies by 0.07 eV per atom and volumes by 1% on average. Its competing phases and elements may have used any of our builds. Put on one zero, their energies agreed within 0.13 meV per atom in nine of ten, but about one magnetic run in fifty ended in another state."}, "notes": ["A learned potential took the relaxation's first steps, and DFT finished it. No distortion of lower symmetry was looked for, except any that an order of spins or orbitals brings, so the crystal may be unstable against one.", "The values with spin–orbit coupling rest on a further run, with no atom moved. All the others leave it out. In our tests on four compounds of Pb, formation energies lay 0.12 eV per atom below measured enthalpies on average without the coupling, and 0.03 below with it.", "The hull is built from a list of measured and predicted phases of these elements, in the same method. Most of those were relaxed by a learned potential and then loosely by DFT, which in a few left the potential's cell as it was.", "Without spin–orbit coupling, which lowers free atoms of Tl, Pb, Bi and Po, the cohesive energy is too high.", "The formation energy is relative to bcc K, fcc Sr (ferromagnetic in r²SCAN, unlike the real metal; the moments lower that metal by about 8 meV per Sr atom), rhombohedral Bi and F₂ molecules.", "Our list of phases has no other structure of this formula, so none was compared.", "Without spin–orbit coupling, the gap in r²SCAN of a compound of Pb, Bi or Po can be far wider than the real one, as it is in PbTe and Bi₂Te₃.", "With spin–orbit coupling a gap in r²SCAN is usually too narrow, so it needn't be nearer the real one than the gap without."], "values": {"formation_energy_eV_per_atom": -3.508, "energy_above_hull_meV_per_atom": 9, "cohesive_energy_eV_per_atom": 4.65, "band_gap_eV": 6.07, "gap_is_direct": false, "least_direct_gap_eV": 6.15, "density_g_per_cm3": 4.9, "volume_Å3_per_atom": 16.24, "magnetic_order": "none", "formation_energy_with_spin_orbit_eV_per_atom": -3.457, "band_gap_with_spin_orbit_eV": 4.9, "least_direct_gap_with_spin_orbit_eV": 5.03, "dimensions_of_bonding": 3, "is_polar": false, "nearest_neighbours_Å": {"Bi–F": 2.39, "Sr–F": 2.51, "K–F": 2.64}, "neighbours": {"K": "8 F at 2.64 Å [KF₈ cube]", "Sr": "8 F at 2.51 Å [SrF₈ cube]", "Bi": "8 F at 2.39 Å [BiF₈ cube]", "F": "1 Bi at 2.39 Å, 2 Sr at 2.51 Å and 1 K at 2.64 Å"}, "lowest_mixture_of_other_formulas": [{"formula": "SrF2", "space_group": "Fm-3m", "share_of_atoms": 0.5, "formation_energy_eV_per_atom": -4.24, "structure_is_from": "the Materials Project"}, {"formula": "KBiF4", "space_group": "Pnma", "share_of_atoms": 0.5, "formation_energy_eV_per_atom": -2.795, "structure_is_by_analogy": true}], "energy_above_that_mixture_meV_per_atom": 9}, "structure": {"cell": {"a": 5.855, "c": 11.368}, "sites": [["K", "2a", 0, 0, 0], ["Sr", "4d", 0, 0.5, 0.25], ["Bi", "2b", 0, 0, 0.5], ["F", "16m", 0.2312, 0.2312, 0.3746]], "relaxed_in": "r²SCAN", "before_relaxation": {"source": "a calculated one, made by putting other elements into a structure from the Materials Project or the Crystallography Open Database and relaxing it with the learned potential PET-OMat", "space_group": "I4/mmm", "cell": {"a": 5.931, "c": 11.493}, "sites": [["K", "2a", 0, 0, 0], ["Sr", "4d", 0, 0.5, 0.25], ["Bi", "2b", 0, 0, 0.5], ["F", "16m", 0.2302, 0.2302, 0.3747]]}}, "notes_on_the_results": {"notes": ["Through its 8 F, Sr shares edges with 4 Sr and 4 Bi. Through its 8 F, Bi shares edges with 8 Sr. That count leaves out K.", "No moments survive from a start with parallel spins.", "The band gap is indirect, from the zone-boundary point k = (0.5, 0.5, 0.5) to the zone-boundary point k = (0.5, 0, 0.5). The least direct gap lies at the zone-boundary point k = (0.5, 0.5, 0). Here k is in the reciprocal axes of the conventional cell."]}, "run_times": {"relaxation_and_ground_state": ["The learned potential PET-MAD, first guess at the structure, which DFT may not use (12 atoms): 15 s on 4 vCPUs (AMD EPYC).", "r²SCAN single point, 3 runs (12 atoms): from 5 s (32 k-points) to 16 s (200 k-points) on 4 vCPUs, summing to 32 s.", "r²SCAN relaxation (12 atoms, 75 k-points, 4 steps): 14 s on 4 vCPUs (Intel Xeon).", "r²SCAN single point with band energies, 3 runs (12 atoms, 75 k-points): from 10 s (bands at 11 k-points) to 17 s (bands at 47 k-points) on 4 vCPUs (Intel Xeon), summing to 41 s.", "r²SCAN+SOC single point with band energies (12 atoms, 32 k-points, bands at 9 k-points): 21 s on 4 vCPUs (Intel Xeon).", "r²SCAN+SOC single point with band energies (12 atoms, 32 k-points, with a search for the band edges over many further k-points): 10 s on 16 vCPUs (Intel Xeon).", "Together these used 11 vCPU-minutes."]}}